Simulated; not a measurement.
{"formula": "SrZnSb2", "space_group": "I4/mmm", "property": "electric field gradients and quadrupole couplings", "method": {"name": "r²SCAN+rVV10", "program": "dft", "known_error": "In our tests on 74 crystals, 83 quadrupole couplings of various elements lay typically 10% from the measured ones, and within 25% four times in five, though small ones can be far off."}, "notes": ["Spin–orbit coupling is left out, which can move the gradients at and beside Sb. In our tests it moved some heavy elements' by next to nothing, and Bi's in Bi₂Se₃ by over half."], "caution": "Some of these results are doubtful; see the notes after them.", "structure": {"cell": {"a": 4.376, "c": 22.917}, "sites": [["Sr", "4e", 0, 0, 0.1151], ["Zn", "4d", 0, 0.5, 0.25], ["Sb", "4c", 0, 0.5, 0], ["Sb", "4e", 0, 0, 0.3223]], "relaxed_in": "r²SCAN+rVV10", "starting_structure": "a calculated one from the Alexandria database"}, "values": {"sites": null}, "ground_state": {"method": "r²SCAN+rVV10", "program": "dft", "energy_above_hull_meV_per_atom": 5, "magnetic_order": "none"}, "notes_on_the_results": {"notes": ["The gradients are for atoms at rest. Vzz is the tensor's principal value of largest size, in 10²¹ V/m², and η its asymmetry. C_Q is the size of eQVzz/h, for ¹²¹Sb, which has spin 5/2 and Q = −543 mb (Stone, IAEA, INDC(NDS)-0833, 2021). A site's number counts its element's sites in the structure's order. None is given as a value, since a gradient at Sb didn't settle.", "At Sb1, Vzz = −47.0 along c and η = 0.19, so ¹²¹Sb has C_Q = 617 MHz and its highest NQR line at 184 MHz.", "The gradient at Sb2 didn't settle, since its Vzz of about −0.01 changes by 0.06 on a coarser mesh of k-points.", "By Löwdin's projections, Sb1's p orbital along the axis of Vzz holds 1.47 electrons, and the two across it 0.98 each on average. These counts move charge from anions to cations, so they compare only between sites with like neighbours, and to about 0.03 electron. In our tests such counts followed large changes of a gradient, but not always those of about 10%.", "Vzz at other sites: Sr +0.93, Zn −1.35.", "At another element's site that isn't called unsure, a coarser mesh of k-points may change the gradient by up to a quarter, or by 0.04 × 10²¹ V/m² where it is small.", "The remaining notes are on the crystal's structure and ground state.", "The crystal lies 5 meV per atom above another structure of this formula, a measured one (COD 7221192) in space group Pnma."]}, "run_times": {"this_property": ["r²SCAN+rVV10 single point with electric field gradients, 2 runs (8 atoms): 6 s (1,125 k-points) and 17 s (2,048 k-points) on 16 vCPUs.", "r²SCAN+rVV10 single point (8 atoms, 512 k-points): 52 s on 4 vCPUs (Intel Xeon).", "Together these used 9.6 vCPU-minutes."]}}